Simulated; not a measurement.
{"title": "A matched pair for the selective deposition of Ru: Ru(dmpd)₂, with aniline as the inhibitor, on Ru(0001) and on Si₃N₄", "precursor": "Ru(dmpd)₂ [bis(2,4-dimethylpentadienyl)ruthenium]", "inhibitor": "aniline", "co-reactant": "H₂ [hydrogen]", "series": ["Selective deposition: each precursor, after aniline, on two surfaces. The first is bare Ru(0001), and the second is amorphous Si₃N₄ with 4.3 NH₂ and 4.3 NH per nm²", "Selective deposition: Ru(dmpd)₂ [bis(2,4-dimethylpentadienyl)ruthenium], after each inhibitor, on two surfaces. The first is bare Ru(0001), and the second is amorphous Si₃N₄ with 4.3 NH₂ and 4.3 NH per nm²"], "method": "Plane-wave PAW DFT, on periodic slabs. Learned potentials quenched any glass and proposed the poses and paths, and r²SCAN+rVV10 refined the lowest, so it gives the structures, bond lengths and charges. The other functionals' energies are single points on those structures, with hybrids only where the slab has a gap. A lower pose or path may exist, and only a few sorts of first reaction were searched. On a layer those were up to three sorts at what is left of the surface, and one attack on the inhibitor.", "known_errors": "Such calculations failed our test of whether they predict a measured selectivity. A kinetic rule, which we fixed beforehand, turned their energies into a call of growth on one surface, on the other, or with no selectivity. It was right for 22 of 50 published cases (44%), where always saying “no selectivity” is right for 25. Of the 25 selective cases it got 6 and had 3 backwards, and it called 9 of the other 25 selective. Where all the functionals agreed it was right for 19 of 38. On 24 further cases it got 11, as does that same guess. This tests the slabs, the energies and that rule together, and says nothing of any one energy's accuracy. The simpler comparisons of rates that are given here weren't tested themselves, and neither they nor the methods' agreement should be read as a forecast of whether or where a film grows. Each surface is one small, ideal patch, which is taken to stay as it is. A rate is that of the most reactive site that was found, however scarce, so a face with few such sites can seem as reactive as one with many. Steps, grain boundaries, dirt, later reactions, the precursor's decomposition in the gas and the growth of nuclei are left out, so a ratio of first steps' rates isn't a film's selectivity. This method's transition states missed our check against measurements: r²SCAN+rVV10 put 18 of 19, mostly of small molecules on silicon and metals, lower against the gas than experiments do, and was off by 0.38 eV on average (76% of their mean size, or 3.7 decades in a rate at 250 °C), and rev-vdW-DF2 by 0.30 eV (59%). A second check judged r²SCAN+rVV10's mean errors by pass marks that we fixed beforehand. Its measurements are mostly of small molecules, and its desorptions mostly of weakly bound ones, near 200 K. The 55 free-energy barriers to desorption from metals were 22% off, mostly too high, which passes, but is no better than guessing one value for all (rev-vdW-DF2 was 30% off, mostly too low, and misses). Without Au and Ag r²SCAN+rVV10's error is 32%, which would miss. The 31 on bare oxides and graphite were 18% off, which passes (rev-vdW-DF2 was 29% off, and misses). The 20 prefactors of desorption were 1.5 decades off, mostly too high, which only just passes, but is no better than guessing one value for all. The 16 free-energy barriers to a first reaction on metals were 26% off, mostly too low, which misses (rev-vdW-DF2 was 26% off, mostly too low, and misses). The 14 free-energy barriers to a layer's decomposition on metals were 51% off, mostly too high, which misses, and is no better than guessing one value for all (rev-vdW-DF2 was 50% off, and misses). The worst was four times too high, in a perfect layer that left its fragments no free site, and 3 more layers gave no value. The 10 chances that a precursor reacts at a collision were 4.2 decades off, too high in 8, which misses, and is no better than guessing one value for all (rev-vdW-DF2 was 4.0 decades off, too high in 8, and misses). About half of those references are our estimates from the dose that saturates a face, whereas the calculation is for its best site. The 12 chances that H₂ or CH₄ reacts at a collision with a metal were 1.6 decades off, too high in 12, which passes (rev-vdW-DF2 was 1.0 decades off, too high in 10, and passes). The 43 full layers' densities were 27% off, which misses. On metals the outcome was right for 42 of 43 molecules that react on heating, and 18 of 27 that leave whole, which misses. Another 5 of its slowest cases hadn't ended. No rate was checked for a precursor of Mo, Ru or Hf, on a native oxide, or for any precursor on a layer. The Si₃N₄ slab isn't in its lowest form. The values here count from the slab as it was prepared, unless they say otherwise.", "definitions": "Energies are electronic ones, in eV, with no zero-point term. A binding energy, a top and a reaction energy count from the surface and the molecule apart, and are negative where they lie lower. A reaction's top is its highest saddle, or what stands in for one, and its products may lie higher still. Its barrier is that top above the whole molecule's bound state, as it's given. No barrier was searched between that state and the gas or a path's start, so the desorption barrier is taken as the binding's size. A reaction's values are those of the site where its path was followed, and its product may lie lower at another. A table of the fastest reaction's rates takes each method's own fastest at each temperature. But on a layer each reaction's way in from the gas was followed too, and gives the top where it's the harder step. A layer's loss counts from the intact layer, with any co-reactant apart. It's that of one of the better-held molecules, so a weaker one may go sooner, and the last ones later. A method that has no value for it is given r²SCAN+rVV10's in the fates. Those and the uptakes are a freshly dosed layer's, before any co-reactant. A star marks what is bound to the surface, and ·H a molecule or ligand that has taken up a hydrogen.", "rates": {"about": "Rates are by transition-state theory, from each named method's energies on r²SCAN+rVV10's structures, with a value for each temperature. The spread is the range of the methods' logarithms. rev-vdW-DF2 and optB88-vdW are close kin, so their agreement shows little. Gases are ideal, with their translation, rigid rotation, symmetry number and spin. Calculated vibrations are r²SCAN+rVV10's harmonic ones, of the whole molecule and of the surface's light atoms that it engages. A small imaginary one counts as real, and any under 50 cm⁻¹ is raised to that. Estimated vibrations come from a rule of ours, which turns a gas's rigid motions into soft vibrations and is fitted to calculated ones, so their prefactors are only typical ones. On 919 calculated states, most of them outside that fit, it misses the free energy's thermal part by 12% on average (about 13-fold in a rate at 280 °C), and by far more with bulky ligands, so it's shifted to match a like calculated state where there is one. For a bulky precursor that is bonded or reacting on an insulator's layer, that shift instead comes from fits of ours to how tightly its structure is held, made on about 4,000 calculated states. With each face left out in turn, they miss those states' thermal part by 5% on average (about threefold in a rate at 250 °C). They're less sure in the most crowded states, and at a top that is no saddle. On a conductor's layer the same fits are used, and are less sure, since they were made on insulators. They're corrected there by half of their mean miss on the clean face, for that precursor or else for others. Every site is taken to cover 0.2 nm², to match the calculated one, to ignore its neighbours and to trap each molecule that strikes it while it's empty. Desorption follows from that by detailed balance. “At once” marks a constant over kT/h, about 10¹³ s⁻¹, where this theory fails and no spread is given. A reaction's rate is how fast an unreacted site is converted for good, if that were its only reaction. A product can fall back until its by-product leaves, or until a further step uses it up, which is assumed to take a second. Only the time that a site spends unreacted is counted, so a rate can exceed that step's. A layer's group that leaves as a molecule counts as lost only once it's in the gas. An H atom that splits off an arriving molecule on a metal is assumed not to return. The rate includes the wait for a molecule, so it can't exceed the collisions, and methods that all reach that limit may still differ on the barrier. Tunnelling, other conformers and a weakly bound molecule's free gliding are left out, so the spread isn't the whole error. These are single steps on an ideal face, and not rates of growth.", "celsius": [150, 250, 350], "pressures_Pa": {"precursor": 10, "inhibitor": 100, "co-reactant": 100}}, "surfaces": {"Ru(0001)": {"is": "bare Ru(0001)", "work_function_eV": {"r²SCAN+rVV10": 5.15}}, "Si₃N₄": {"is": "amorphous Si₃N₄ with 4.3 NH₂ and 4.3 NH per nm²", "note": "This is one patch of 1.2 nm² of one glass, whose sites differ from each other and from other patches'. Its top has tetrahedra that share an edge, which may be unusually reactive.", "slab's_band_edges_from_the_vacuum_eV": {"r²SCAN+rVV10": {"highest_filled": -4.53, "lowest_empty": -0.76}, "HSE06-D3(BJ)": {"highest_filled": -5.15, "lowest_empty": -0.75}}}}, "precursor_on_the_clean_surfaces": {"Ru(0001)": {"cell": "1.01 nm², 64 atoms before the gas, 3×3 k-points and 510 eV", "doubts": ["Some of these results are doubtful; see the notes after them."], "whole_molecule": {"held_by": "3 bonds between its Ru and the face's Ru and 8 bonds between its C and the face's Ru", "shortest_distances_Å": {"its Ru to the face's Ru": 2.62, "its C to the face's Ru": 2.16}, "its_most_stretched_bond": "Ru–C, by 91%", "bader_charge_of_the_bound_molecule_e": -0.93, "binding_energy_eV": {"r²SCAN+rVV10": -3.71, "rev-vdW-DF2": -3.01, "optB88-vdW": -2.71, "spread": "1.00 eV (27%)"}, "vibrations": "calculated", "desorption": {"log10_prefactor_per_second_at_250_C": 19.7, "log10_rate_constant_per_second": {"r²SCAN+rVV10": [-27.1, -18.2, -12.1], "rev-vdW-DF2": [-18.8, -11.4, -6.5], "optB88-vdW": [-15.1, -8.5, -4.0], "spread": [12.0, 9.7, 8.1]}}}, "fastest_reaction_by_r²SCAN+rVV10_at_250_C": {"equation": "Ru(dmpd)₂ → C₁₄H₂₁Ru* + H*, by C–H scission", "doubts": ["Some of these results are doubtful; see the notes after them."], "sort": "scission of one of its C–H bonds", "lengths_at_its_top_Å": {"C–H, parting": 1.42}, "bader_charge_of_the_gas's_atoms_at_its_end_e": -1.31, "barrier_eV": {"r²SCAN+rVV10": 0.06, "rev-vdW-DF2": 0.06, "optB88-vdW": 0.1, "spread": "0.04 eV"}, "top_eV": {"r²SCAN+rVV10": -3.65, "rev-vdW-DF2": -2.96, "optB88-vdW": -2.6, "spread": "1.05 eV (29%)"}, "reaction_energy_eV": {"r²SCAN+rVV10": -4.45, "rev-vdW-DF2": -3.7, "optB88-vdW": -3.37, "spread": "1.08 eV (24%)"}, "vibrations": "calculated", "notes_on_the_results": {"doubts": ["On its path the molecule comes near its periodic image, so the values include that contact.", "Its reaction energy is that of a lower form of the product, to which no way was calculated."]}}, "log10_rate_of_the_fastest_reaction_per_site_per_second": {"r²SCAN+rVV10": [4.2, 4.1, 4.1], "rev-vdW-DF2": [4.2, 4.1, 4.1], "optB88-vdW": [4.2, 4.1, 4.1], "spread": [0.0, 0.0, 0.0]}, "notes_on_the_results": {"doubts": ["The bound molecule comes within 2.5 Å of its periodic image, so its energy includes that contact.", "The bound molecule has a bond far longer than in the gas (Ru–C, by 91%), so it's only loosely called whole. Its binding, and the barriers that count from it, are those of a molecule that has already opened or partly come apart."]}}, "Si₃N₄": {"cell": "1.16 nm², 105 atoms before the gas, 1×1 k-points and 510 eV", "whole_molecule": {"held_by": "no bond or hydrogen bond, going by distances", "shortest_distances_Å": {"its C to the face's H": 2.33}, "bader_charge_of_the_bound_molecule_e": 0.01, "binding_energy_eV": {"r²SCAN+rVV10": -0.9, "rev-vdW-DF2": -0.74, "optB88-vdW": -1.03, "HSE06-D3(BJ)": -1.01, "ωB97M-V": -1.03, "spread": "0.29 eV (32%)"}, "vibrations": "calculated", "desorption": {"log10_prefactor_per_second_at_250_C": 17.7, "log10_rate_constant_per_second": {"r²SCAN+rVV10": [8.4, 10.2, 11.4], "rev-vdW-DF2": [10.2, 11.7, 12.6], "optB88-vdW": [6.8, 8.9, 10.3], "HSE06-D3(BJ)": [7.0, 9.1, 10.4], "ωB97M-V": [6.9, 9.0, 10.3], "spread": [3.4, 2.8, 2.3]}}}, "fastest_reaction_by_r²SCAN+rVV10_at_250_C": {"equation": "N–H* + Ru(dmpd)₂ → N–Ru(dmpd)* + Hdmpd", "doubts": ["Its rate, and any one energy for its whole equation, let the by-product leave as the product takes its settled form, which has more bonds to the face. No barrier to that was searched for, so the rate is an upper limit."], "sort": "exchange of its dmpd with the face's N–H", "lengths_at_its_top_Å": {"N–H, parting": 1.34, "H–C, forming": 1.38, "Ru–N, forming": 2.14}, "barrier_eV": {"r²SCAN+rVV10": 1.18, "rev-vdW-DF2": 1.12, "optB88-vdW": 1.09, "HSE06-D3(BJ)": 1.28, "ωB97M-V": 1.6, "spread": "0.51 eV (43%)"}, "top_eV": {"r²SCAN+rVV10": 0.29, "rev-vdW-DF2": 0.37, "optB88-vdW": 0.06, "HSE06-D3(BJ)": 0.27, "ωB97M-V": 0.58, "spread": "0.52 eV (179%)"}, "reaction_energy_with_the_by_product_in_the_gas_eV": {"r²SCAN+rVV10": 0.68, "rev-vdW-DF2": 0.73, "optB88-vdW": 0.5, "HSE06-D3(BJ)": 0.46, "ωB97M-V": 0.59, "spread": "0.27 eV (40%)"}, "vibrations": "calculated", "log10_prefactor_per_second_at_250_C": 11.7}, "log10_rate_of_the_fastest_reaction_per_site_per_second": {"r²SCAN+rVV10": [-5.3, -4.7, -4.3], "rev-vdW-DF2": [-6.4, -5.6, -5.0], "optB88-vdW": [-2.6, -2.5, -2.4], "HSE06-D3(BJ)": [-5.1, -4.5, -4.1], "ωB97M-V": [-8.8, -7.5, -6.7], "spread": [6.2, 5.0, 4.3]}}}, "inhibitor_on_the_clean_surfaces": {"Ru(0001)": {"cell": "1.01 nm², 64 atoms before the gas, 3×3 k-points and 510 eV", "whole_molecule": {"held_by": "3 bonds between its C and the face's Ru and 1 bond between its N and the face's Ru", "shortest_distances_Å": {"its C to the face's Ru": 2.15, "its N to the face's Ru": 2.21}, "its_most_stretched_bond": "C–C, by 4%", "bader_charge_of_the_bound_molecule_e": -0.29, "binding_energy_eV": {"r²SCAN+rVV10": -3.48, "rev-vdW-DF2": -3.03, "optB88-vdW": -2.75, "spread": "0.73 eV (21%)"}, "vibrations": "calculated", "desorption": {"log10_prefactor_per_second_at_250_C": 19.0, "log10_rate_constant_per_second": {"r²SCAN+rVV10": [-22.2, -14.3, -8.9], "rev-vdW-DF2": [-16.8, -10.0, -5.3], "optB88-vdW": [-13.5, -7.2, -3.0], "spread": [8.7, 7.1, 5.9]}}}, "fastest_reaction_by_r²SCAN+rVV10_at_250_C": {"equation": "aniline → NHPh* + H*, by N–H scission", "doubts": ["Some of these results are doubtful; see the notes after them."], "sort": "scission of its N–H bond", "lengths_at_its_top_Å": {"N–H, parting": 1.45}, "bader_charge_of_the_gas's_atoms_at_its_end_e": -1.01, "barrier_eV": {"r²SCAN+rVV10": 0.95, "rev-vdW-DF2": 0.91, "optB88-vdW": 0.94, "spread": "0.04 eV (4%)"}, "top_eV": {"r²SCAN+rVV10": -2.53, "rev-vdW-DF2": -2.12, "optB88-vdW": -1.8, "spread": "0.73 eV (29%)"}, "vibrations": "calculated and estimated", "log10_prefactor_per_second_at_250_C": 13.3, "notes_on_the_results": {"doubts": ["By r²SCAN+rVV10 at 250 °C its H could return within a second, so its rate holds only if that H is carried off.", "Its reaction energy is that of a lower form of the product, to which no way was calculated."]}}, "log10_rate_of_the_fastest_reaction_per_site_per_second": {"r²SCAN+rVV10": [4.1, 5.3, 5.3], "rev-vdW-DF2": [4.6, 5.3, 5.3], "optB88-vdW": [4.2, 5.3, 5.3], "spread": [0.5, 0.0, 0.0]}, "other_reactions": [{"equation": "aniline → C₆H₆N* + H*, by C–H scission", "r²SCAN+rVV10": {"top_eV": -2.55}}]}, "Si₃N₄": {"cell": "1.16 nm², 105 atoms before the gas, 1×1 k-points and 510 eV", "whole_molecule": {"held_by": "1 hydrogen bond between its H and the face's N", "shortest_distances_Å": {"its H to the face's N": 2.11}, "bader_charge_of_the_bound_molecule_e": -0.02, "binding_energy_eV": {"r²SCAN+rVV10": -0.89, "rev-vdW-DF2": -0.82, "optB88-vdW": -0.97, "HSE06-D3(BJ)": -0.98, "ωB97M-V": -0.91, "spread": "0.16 eV (18%)"}, "vibrations": "calculated", "desorption": {"log10_prefactor_per_second_at_250_C": 17.1, "log10_rate_constant_per_second": {"r²SCAN+rVV10": [7.8, 9.6, 10.8], "rev-vdW-DF2": [8.7, 10.3, 11.4], "optB88-vdW": [6.8, 8.8, 10.1], "HSE06-D3(BJ)": [6.8, 8.8, 10.1], "ωB97M-V": [7.6, 9.4, 10.7], "spread": [1.9, 1.5, 1.3]}}}, "fastest_reaction_by_r²SCAN+rVV10_at_250_C": {"equation": "aniline → NHPh* + H*, by N–H scission, opening one of the face's Si–N bonds", "sort": "scission of its N–H bond", "lengths_at_its_top_Å": {"N–H, parting": 1.36, "N–Si, parting": 1.89, "H–N, forming": 1.26, "N–Si, forming": 2.05}, "bader_charge_of_the_gas's_atoms_at_its_end_e": -0.46, "barrier_eV": {"r²SCAN+rVV10": 1.58, "rev-vdW-DF2": 1.53, "optB88-vdW": 1.59, "HSE06-D3(BJ)": 1.59, "ωB97M-V": 1.71, "spread": "0.18 eV (11%)"}, "top_eV": {"r²SCAN+rVV10": 0.69, "rev-vdW-DF2": 0.71, "optB88-vdW": 0.62, "HSE06-D3(BJ)": 0.61, "ωB97M-V": 0.8, "spread": "0.19 eV (28%)"}, "vibrations": "calculated", "log10_prefactor_per_second_at_250_C": 11.9}, "log10_rate_of_the_fastest_reaction_per_site_per_second": {"r²SCAN+rVV10": [-8.0, -6.9, -7.6], "rev-vdW-DF2": [-8.3, -7.6, -8.0], "optB88-vdW": [-7.1, -6.1, -6.9], "HSE06-D3(BJ)": [-7.1, -6.0, -6.8], "ωB97M-V": [-9.3, -7.6, -7.5], "spread": [2.2, 1.6, 1.2]}, "other_reactions": [{"equation": "NH₂* + aniline → NHPh* + NH₃", "r²SCAN+rVV10": {"top_eV": 0.96, "reaction_energy_with_the_by_product_in_the_gas_eV": -0.27}}]}}, "inhibitor_layers": {"Ru(0001)": {"form": "a layer of C₆H₆N from aniline, held by N–Ru and C–Ru bonds (aniline → C₆H₆N* + ½ H₂)", "molecules_in_the_cell": 3, "molecules_per_nm2": 1.9, "height_Å": 2.6, "bonds_to_the_face": {"N–Ru": {"for_each_molecule": 1.0, "mean_Å": 2.14}, "C–Ru": {"for_each_molecule": 4.7, "mean_Å": 2.28}}, "share_of_the_face_hidden_from_above": 0.74, "widest_opening_from_above_Å": 3.6, "widest_opening_with_one_missing_Å": 6.8, "energy_of_adding_the_first_eV": {"r²SCAN+rVV10": -2.85, "rev-vdW-DF2": -2.47, "optB88-vdW": -2.26, "spread": "0.59 eV (21%)"}, "loss_by_H₂": {"equation": "C₆H₆N* + H₂ → aniline + H*", "doubts": ["Some of these results are doubtful; see the notes after them."], "top_eV": {"rev-vdW-DF2": -0.07, "optB88-vdW": 0.04}, "note": "In r²SCAN+rVV10 its top is crossed far faster than this, and the rate is set by the escape of what leaves.", "reaction_energy_with_the_by_product_adsorbed_eV": {"rev-vdW-DF2": -0.86, "optB88-vdW": -0.77}, "reaction_energy_with_the_by_product_in_the_gas_eV": {"r²SCAN+rVV10": 1.84, "rev-vdW-DF2": 1.58, "optB88-vdW": 1.45, "spread": "0.39 eV (21%)"}, "vibrations": "calculated", "log10_rate_per_molecule_per_second": {"r²SCAN+rVV10": [-14.5, -9.3, -6.3], "rev-vdW-DF2": [-10.7, -6.8, -4.2], "optB88-vdW": [-9.2, -5.6, -3.2], "spread": [5.3, 3.7, 3.1]}, "notes_on_the_results": {"doubts": ["The layer is crowded, in that its weakest molecule gains 0.5 eV less than a lone one in r²SCAN+rVV10. Any one molecule's loss can relieve that, so a fast loss may only thin the layer."]}}}, "Si₃N₄": {"no_layer": "No layer was built, since by r²SCAN+rVV10 the whole molecule leaves within a second even at 100 °C, and no reaction that was found would leave a lasting product within an hour at 1 kPa and up to 400 °C."}}, "precursor_on_a_full_layer": {"Ru(0001)": {"cell": "1.57 nm², with 139 atoms in the slab and its layer, 2×2 k-points and a cutoff of 510 eV", "whole_molecule": {"held_by": "no bond or hydrogen bond, going by distances", "shortest_distances_Å": {"its H to the face's Ru": 2.58}, "height_of_its_Ru_above_the_undisturbed_layer's_highest_heavy_atom_Å": 3.0, "bader_charge_of_the_bound_molecule_e": -0.03, "binding_energy_eV": {"r²SCAN+rVV10": -1.11, "rev-vdW-DF2": -0.91, "optB88-vdW": -1.17, "spread": "0.26 eV (23%)"}, "vibrations": "estimated", "desorption": {"log10_prefactor_per_second_at_250_C": 18.9, "log10_rate_constant_per_second": {"r²SCAN+rVV10": [7.0, 9.3, 10.8], "rev-vdW-DF2": [9.4, 11.3, 12.5], "optB88-vdW": [6.3, 8.7, 10.4], "spread": [3.1, 2.6, 2.1]}}}, "fastest_reaction_by_r²SCAN+rVV10_at_250_C": {"equation": "Ru(dmpd)₂ → C₁₄H₂₁Ru* + H*, by C–H scission", "doubts": ["Some of these results are doubtful; see the notes after them."], "sort": "scission of one of its C–H bonds", "lengths_at_its_top_Å": {"C–H, parting": 1.53}, "barrier_eV": {"r²SCAN+rVV10": 1.14, "rev-vdW-DF2": 1.24, "optB88-vdW": 1.34, "spread": "0.20 eV (18%)"}, "top_eV": {"r²SCAN+rVV10": 0.02, "rev-vdW-DF2": 0.33, "optB88-vdW": 0.16, "spread": "0.31 eV"}, "reaction_energy_eV": {"r²SCAN+rVV10": -0.87, "rev-vdW-DF2": -0.53, "optB88-vdW": -0.66, "spread": "0.34 eV (39%)"}, "vibrations": "estimated", "log10_prefactor_per_second_at_250_C": 13.1, "notes_on_the_results": {"doubts": ["By r²SCAN+rVV10 at 250 °C its H could return within a second, so its rate holds only if that H is carried off."]}}, "log10_rate_of_the_fastest_reaction_per_site_per_second": {"r²SCAN+rVV10": [-0.1, -0.5, -0.7], "rev-vdW-DF2": [-3.8, -3.5, -3.2], "optB88-vdW": [-1.8, -1.9, -1.9], "spread": [3.7, 3.0, 2.5]}, "other_reactions": [{"equation": "[C₆H₅N]H* + Ru(dmpd)₂ → [C₆H₅N]Ru(dmpd)* + Hdmpd, where the inhibitor's group is in square brackets", "r²SCAN+rVV10": {"top_eV": 1.42, "reaction_energy_with_the_by_product_in_the_gas_eV": -0.43}}]}}, "precursor_on_a_layer_with_one_molecule_missing": {"Ru(0001)": {"cell": "1.57 nm², with 126 atoms in the slab and its layer, 2×2 k-points and a cutoff of 510 eV", "not_searched": ["No further reaction was searched, since in the learned potential the precursor reacts freely with the face itself."], "whole_molecule": {"held_by": "bonding of its Ru to the face's Ru and bonding of its C to the face's Ru", "shortest_distances_Å": {"its C to the face's Ru": 2.17, "its Ru to the face's Ru": 2.63}, "height_of_its_Ru_above_the_undisturbed_layer's_highest_heavy_atom_Å": 0.1, "bader_charge_of_the_bound_molecule_e": -0.94, "binding_energy_eV": {"r²SCAN+rVV10": -2.68, "rev-vdW-DF2": -2.02, "optB88-vdW": -1.82, "spread": "0.86 eV (32%)"}, "vibrations": "estimated", "desorption": {"log10_prefactor_per_second_at_250_C": 20.3, "log10_rate_constant_per_second": {"r²SCAN+rVV10": [-12.1, -5.9, -1.7], "rev-vdW-DF2": [-4.4, 0.4, 3.6], "optB88-vdW": [-1.9, 2.4, 5.2], "spread": [10.2, 8.3, 6.9]}}}, "fastest_reaction_by_r²SCAN+rVV10_at_250_C": {"equation": "Ru(dmpd)₂ → C₁₄H₂₁Ru* + H*, by C–H scission", "sort": "scission of one of its C–H bonds", "lengths_at_its_top_Å": {"C–H, parting": 1.4}, "barrier_eV": {"r²SCAN+rVV10": 0.04, "rev-vdW-DF2": 0.04, "optB88-vdW": 0.09, "spread": "0.05 eV"}, "top_eV": {"r²SCAN+rVV10": -2.64, "rev-vdW-DF2": -1.98, "optB88-vdW": -1.73, "spread": "0.91 eV (34%)"}, "reaction_energy_eV": {"r²SCAN+rVV10": -3.31, "rev-vdW-DF2": -2.69, "optB88-vdW": -2.46, "spread": "0.85 eV (26%)"}, "vibrations": "estimated"}, "log10_rate_of_the_fastest_reaction_per_site_per_second": {"r²SCAN+rVV10": [4.2, 4.1, 4.1], "rev-vdW-DF2": [4.2, 4.1, 4.1], "optB88-vdW": [4.2, 4.1, 4.1], "spread": [0.0, 0.0, 0.0]}}}, "comparison": {"about": "These are calculated steps on ideal slabs, and no forecast of whether or where a film grows, even where the methods agree. A rule that we built on such steps called 22 of 50 published cases of selective deposition rightly (44%), where always saying “no selectivity” gets 25. What follows comes from the same states as the rates above. The precursor's uptake is how often an empty site gains it for at least a second. Where the bound molecule stays that long, every collision is assumed to count, less any that a calculated saddle before that state turns back. Otherwise it's the collisions times the chance of its likeliest reaction that leaves its central atom there. It has a range where a product can fall back or carry that atom off, or where the whole molecule, if it ignored its neighbours, would fill most sites but leaves within a second, as the further step that uses that state up takes a second or no time. Where r²SCAN+rVV10 has a by-product leave within that second, its calculated exit is the further step, and gives no range. By our own criterion the inhibitor stays where a lone molecule takes the layer's form within 100 s at 100 Pa, and then can't return to the gas within a second. A form that loses an H to a metal, or an acidic one to a bare metallic nitride's N or a metal's adsorbed O (whose hop to the metal is assumed), stays instead unless it's over 0.2 eV uphill in free energy, with that H adsorbed or gone as H₂ at 0.1 Pa, and always where we lack the H's energy. The layer is then taken to be complete, unless heat removes one of its molecules, or takes one over the top of a scission on a metal (other than a β hydrogen's), within a second, which may only thin it, and the precursor then has no rate. Nor has it where a form that wouldn't last crosses such a top, or loses one of two fragments other than H, sooner than it returns to the gas. Otherwise, where no form stays the surface is taken to be clean, though a few molecules may still break there, and where only another form does, whose layer wasn't calculated, the precursor has no rate. A layer is full by our own cut-off on what a further molecule gains, and a missing molecule's site is as it was before the inhibitor came. Further bonds, cross-links and reactions of a molecule's leftover ligands are left out, and only a few sorts of loss were searched. A form that has given off a by-product is assumed not to return, though on a hydroxylated oxide it might, by taking a neighbouring OH's proton.", "the_inhibitor's_fate": {"Ru(0001)": {"note": "These leave out its decomposition, which has no calculated rate.", "r²SCAN+rVV10": ["stays unless it decomposes", "stays unless it decomposes", "stays unless it decomposes"], "rev-vdW-DF2": ["stays unless it decomposes", "stays unless it decomposes", "stays unless it decomposes"], "optB88-vdW": ["stays unless it decomposes", "stays unless it decomposes", "stays unless it decomposes"]}, "Si₃N₄": {"r²SCAN+rVV10": ["reacts too slowly to stay", "reacts too slowly to stay", "reacts too slowly to stay"], "rev-vdW-DF2": ["reacts too slowly to stay", "reacts too slowly to stay", "reacts too slowly to stay"], "optB88-vdW": ["reacts too slowly to stay", "reacts too slowly to stay", "reacts too slowly to stay"], "HSE06-D3(BJ)": ["reacts too slowly to stay", "reacts too slowly to stay", "reacts too slowly to stay"], "ωB97M-V": ["reacts too slowly to stay", "reacts too slowly to stay", "reacts too slowly to stay"]}}, "log10_of_the_precursor's_uptake_on_Ru(0001)_over_that_on_Si₃N₄": {"without the inhibitor": {"r²SCAN+rVV10": [9.5, 8.9, 8.4], "rev-vdW-DF2": [10.6, 9.7, 9.1], "optB88-vdW": [6.8, 6.7, 6.5], "spread": [3.8, 3.0, 2.6]}}, "at_250_C": {"the inhibitor": "By r²SCAN+rVV10, on Ru(0001) the inhibitor stays unless it decomposes, and on Si₃N₄ it reacts too slowly to stay. On Ru(0001) one more molecule would still lower the free energy, by about 0.2 eV, so a real layer may be denser, and may block better. On Ru(0001) no rate is given for the layer's loss by heat. The film's own surface is like Ru(0001), so in this model further doses of the inhibitor would fare on the film as they do there.", "without the inhibitor": "By r²SCAN+rVV10, on Ru(0001) the precursor binds by 3.7 eV and stays, and is assumed to be taken up at every collision, which is an upper limit, as any barrier on its way in is left out. On Ru(0001) its bound state already has a bond far longer than in the gas, and so is partly reacted. On Si₃N₄ the precursor is taken up by reacting (N–H* + Ru(dmpd)₂ → N–Ru(dmpd)* + Hdmpd), at about 10^-5 s⁻¹. On Si₃N₄ part of that reaction's way has no calculated top, so the rate may be too high. Its calculated uptake is at least tenfold faster on Ru(0001) by all 3 methods."}}, "run_times": {"about": "Measured hours of all the calculations that this pair draws on, most of which other records share. A card is a GPU.", "programs": ["dft", "dft", "PET-MAD-S 1.6.0", "simple-dftd3 1.7"], "r²SCAN+rVV10": {"core_hours": 1225.19}, "rev-vdW-DF2": {"core_hours": 155.29}, "optB88-vdW": {"core_hours": 168.22}, "HSE06-D3(BJ)": {"core_hours": 13.31, "card_hours": 0.05}, "ωB97M-V": {"core_hours": 49.82, "card_hours": 0.09}, "searches, and other runs": {"core_hours": 431.3, "card_hours": 0.22}}}